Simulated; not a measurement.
{"formula": "TcRu3", "space_group": "P6_3/mmc", "property": "plasma frequency and Fermi velocity", "method": {"name": "r²SCAN", "program": "The DFT code and BoltzTraP2 26.3.1", "known_error": "In our tests on 28 metals, its plasma frequencies missed the measured ones by 13% in the median and were mostly too high, most of all in the magnets Fe and FeSn, at 1.7 and 2.6 times the measured."}, "notes": ["BoltzTraP2 interpolated the bands from 6727 irreducible k-points. The sums over the Fermi surface are at 300 K, without spin–orbit coupling. The plasma frequency is Drude's, unscreened. All electrons are taken to have one mean free path λ, which isn't calculated. Correlations that make electrons heavier are left out."], "structure": {"cell": {"a": 5.428, "c": 4.277}, "sites": [["Tc", "2c", "1/3", "2/3", 0.25], ["Ru", "6h", 0.8325, 0.665, 0.25]], "relaxed_in": "r²SCAN", "starting_structure": "a calculated one from the Materials Project"}, "values": {"plasma_frequency_eV": 6.37, "rms_fermi_velocity_1e5_m_per_s": 5.27, "resistivity_times_mean_free_path_1e-16_ohm_m2": 7.41, "lowest_plasma_frequency_eV": 6.04, "highest_plasma_frequency_eV": 6.97, "resistivity_times_mean_free_path_along_best_axis_1e-16_ohm_m2": 6.05, "resistivity_times_mean_free_path_along_worst_axis_1e-16_ohm_m2": 8.35}, "ground_state": {"method": "r²SCAN", "program": "dft", "energy_above_hull_meV_per_atom": 0, "magnetic_order": "none"}, "notes_on_the_results": {"notes": ["The plasma frequency is 6.04 eV in the ab plane and 6.97 along c, with a root mean square of 6.37. On their own k-mesh, these sums have 0.76 states per eV and atom at the Fermi level.", "The resistivity times λ is 8.35 × 10⁻¹⁶ Ω m² in the ab plane and 6.05 along c, with a harmonic mean of 7.41."]}, "run_times": {"this_property": ["r²SCAN single point with band energies, 12 runs (8 atoms, 576 k-points): from 13 s (bands at 320 k-points) to 55 s (bands at 1,122 k-points) on 4 vCPUs, summing to 5.5 min.", "r²SCAN single point with band energies, 4 runs (8 atoms, 576 k-points): from 9 s (bands at 320 k-points) to 21 s (bands at 976 k-points) on 16 vCPUs, summing to 65 s.", "r²SCAN single point with band energies, 2 runs (8 atoms, 576 k-points): 3 s (bands at 1,121 k-points) and 3 s (bands at 836 k-points) on one H100 GPU.", "BoltzTraP2, band interpolation and Boltzmann transport, 5 runs (8 atoms): from 19 s (11 bands, 72 irreducible k-points) to 84 s (12 bands, 2,508 irreducible k-points) on 4 vCPUs (AMD EPYC), summing to 2.9 min.", "BoltzTraP2, band interpolation and Boltzmann transport (8 atoms, 12 bands, 6,727 irreducible k-points): 5.0 min on 32 vCPUs (AMD EPYC).", "Together these used 3.5 vCPU-hours and 7 s of an H100."]}}